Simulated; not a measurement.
{"formula": "BaU2Te5", "space_group": "I4/mcm", "property": "electric field gradients and quadrupole couplings", "method": {"name": "r²SCAN+rVV10", "program": "dft", "known_error": "In our tests on 74 crystals, none a known magnet or with a U, 83 quadrupole couplings lay typically 10% from the measured ones, but small ones can be far off, and in four salts with nearly degenerate d orbitals Fe's Mössbauer splittings were mostly 1.6 to 3 times too large."}, "notes": ["The gradients are for atoms at rest. Vzz is the tensor's principal value of largest size. A coupling is the size of eQVzz/h, for the isotope's tabulated quadrupole moment Q (Stone, IAEA, INDC(NDS)-0833, 2021). A site's number counts its element's sites in the structure's order.", "Spin–orbit coupling is left out, which can move the gradients at and beside U and Te. In our tests it moved some heavy elements' by next to nothing, and Bi's in Bi₂Se₃ by over half.", "The gradients are those of the magnetic state, whose order, uneven filling of the orbitals or slight distortion can give a site a gradient or an asymmetry that the structure's symmetry forbids. Where it makes a site's atoms differ, the largest is given. An NQR line leaves out the hyperfine field of that order, which would split it.", "The remaining notes are on the crystal's structure and ground state.", "A partly filled 5f shell has several states in r²SCAN, and a calculation can end in one that is up to 0.1 eV per atom above the lowest, with another gap and another ranking of the magnetic orders.", "The ground state's moments on uranium are the spins alone, without the orbital moments that spin–orbit coupling brings. The real moments on uranium, and their order, may be quite different, or they may vanish.", "The ground state's two gaps alone don't show whether spin–orbit coupling has inverted the bands.", "r²SCAN+rVV10 can choose the wrong magnetic order, or give one to a crystal that really has none."], "caution": "The crystal's structure or ground state is in some doubt; see the notes after the results.", "values": {"sites": {"Ba": {"Vzz_1e21_V_per_m2": 0.165, "asymmetry": 0.0, "Vzz_axis": "along c (towards a neighbouring Te)", "isotope": "137Ba", "quadrupole_coupling_size_MHz": 0.942, "highest_NQR_line_MHz": 0.471}, "U": {"Vzz_1e21_V_per_m2": null}, "Te1": {"Vzz_1e21_V_per_m2": -6.95, "asymmetry": 0.0}, "Te2": {"Vzz_1e21_V_per_m2": 9.71, "asymmetry": 0.18}}}, "structure": {"cell": {"a": 8.405, "c": 14.757}, "sites": [["Ba", "4a", 0, 0, 0.25], ["U", "8h", 0.1547, 0.6547, 0], ["Te", "4c", 0, 0, 0], ["Te", "16l", 0.1482, 0.6482, 0.3641]], "relaxed_in": "r²SCAN+rVV10", "starting_structure": "a calculated one from the Materials Project"}, "ground_state": {"method": "r²SCAN+rVV10", "program": "dft", "energy_above_hull_meV_per_atom": 19, "magnetic_order": "antiferromagnetic", "kind_of_order_is_decided_in_this_method": false}, "notes_on_the_results": {"notes": ["In 10²¹ V/m², Vzz comes out as −4.58 (asymmetry 0.38) at U. That isn't given as a value, since the f shell may be partly filled, and this calculation can't be relied on for which of its orbitals are filled.", "The remaining notes are on the crystal's structure and ground state.", "In r²SCAN+rVV10, a gap as narrow as this crystal's is often half the real one, or less."]}, "run_times": {"this_property": ["r²SCAN+rVV10 single point with electric field gradients (16 atoms, 6×6×6 k-mesh, spin-polarised): 3.1 min on 16 vCPUs (AMD EPYC)."]}}